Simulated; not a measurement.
{"formula": "Na3Ag4F8", "space_group": "C2/m", "property": "plasma frequency and Fermi velocity", "method": {"name": "r²SCAN", "program": "The DFT code and BoltzTraP2 26.3.1", "known_error": "In our tests on 28 metals, its plasma frequencies missed the measured ones by 13% in the median and were mostly too high, most of all in the magnets Fe and FeSn, at 1.7 and 2.6 times the measured."}, "notes": ["BoltzTraP2 interpolated the bands from 744 irreducible k-points. The sums over the Fermi surface are at 300 K, without spin–orbit coupling. The plasma frequency is Drude's, unscreened. All electrons are taken to have one mean free path λ, which isn't calculated. Correlations that make electrons heavier are left out.", "These are the figures of the magnetic order that is given, and can change much with that order.", "The remaining notes are on the crystal's structure and ground state.", "Without a U, r²SCAN can turn an insulating oxide or halide with moments into a metal.", "r²SCAN can give a metal moments that are too large, or that the real one lacks, and can choose the wrong order."], "caution": "The crystal's structure or ground state is in some doubt; see the notes after the results.", "values": {"plasma_frequency_eV": 1.4, "rms_fermi_velocity_1e5_m_per_s": 1.31, "resistivity_times_mean_free_path_1e-16_ohm_m2": 44.6, "lowest_plasma_frequency_eV": 0.9, "highest_plasma_frequency_eV": 1.9, "resistivity_times_mean_free_path_along_best_axis_1e-16_ohm_m2": 26.1, "resistivity_times_mean_free_path_along_worst_axis_1e-16_ohm_m2": 111, "spin_polarisation_of_current_percent": -6}, "structure": {"cell": {"a": 9.24, "b": 9.705, "c": 6.634, "beta": 133.64}, "sites": [["Na", "2a", 0, 0, 0], ["Na", "4e", 0.25, 0.25, 0], ["Ag", "2b", 0, 0.5, 0], ["Ag", "2c", 0, 0, 0.5], ["Ag", "4f", 0.25, 0.25, 0.5], ["F", "4g", 0, 0.236, 0], ["F", "4h", 0, 0.2551, 0.5], ["F", "4i", 0.228, 0, 0.4738], ["F", "4i", 0.2288, 0, 0.9618]], "relaxed_in": "r²SCAN", "starting_structure": "a calculated one from the Alexandria database"}, "ground_state": {"method": "r²SCAN", "program": "dft", "energy_above_hull_meV_per_atom": 48, "magnetic_order": "ferromagnetic", "kind_of_order_is_decided_in_this_method": false}, "notes_on_the_results": {"notes": ["The plasma frequency is 1.90 eV along a, 1.19 normal to the ab plane and 0.90 along b, with a root mean square of 1.40.", "The resistivity times λ is 26.1 × 10⁻¹⁶ Ω m² along a, 50.2 normal to the ab plane and 111 along b, with a harmonic mean of 44.6.", "The mean plasma frequency is 0.96 eV for the majority spin and 1.02 eV for the minority spin, which add in squares. In these sums the two spins have 0.09 and 0.53 states per eV and atom, with root-mean-square velocities of 2.38 and 1.03 × 10⁵ m/s. With one relaxation time, the current's spin polarisation is 6%, in favour of the minority spin.", "The remaining notes are on the crystal's structure and ground state.", "The magnetic order is undecided, since the lowest states are too close to rank with confidence."]}, "run_times": {"this_property": ["r²SCAN single point with band energies, 6 runs (15 atoms, 8×8×8 k-mesh, spin-polarised): from 66 s (bands at 100 k-points) to 1.9 min (bands at 320 k-points) on 16 vCPUs (Intel Xeon), summing to 8.8 min.", "BoltzTraP2, band interpolation and Boltzmann transport, 3 runs (15 atoms, 7 bands): from 3 s (100 irreducible k-points) to 4 s (744 irreducible k-points) on 4 vCPUs (AMD EPYC), summing to 10 s.", "Together these used 2.4 vCPU-hours."]}}